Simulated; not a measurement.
{"formula": "MnPd", "space_group": "P4/mmm", "property": "dilute substitutional solute", "of": {"solute": "Ba"}, "method": {"name": "r²SCAN supercell, relaxed in a fixed cell and corrected for its strain", "program": "dft", "known_error": "In pure non-magnetic metals, plain r²SCAN missed 22 measured heats of solution by 0.13 eV on average and up to 0.5, 32 changes of volume by 0.6 Å³ and up to 3.8, with transition metals' the worst, and 18 bindings with a vacancy by 0.07 eV and up to 0.2, and all three heats at saturation were 0.3 to 0.7 eV too high; no compound was checked; no magnet was checked in this functional."}, "notes": ["One atom of Ba took the place of one of Mn or Pd in an antiferromagnetic supercell of 64 atoms that repeats every 10.8 Å, and the atoms were relaxed in the fixed cell. Each of two unlike sites was calculated.", "The remaining notes are on the crystal's structure and ground state.", "r²SCAN can give a metal moments that are too large, or that the real one lacks, and can choose the wrong order.", "r²SCAN's large moments on Mn made several metals' volumes over 5% too large in our tests."], "caution": "The crystal's structure or ground state is in some doubt; see the notes after the results.", "values": {"replaces": "Mn", "heat_of_solution_from_its_element_eV": 2.9, "chemical_potential_of_the_replaced_atom_for_that_heat_from_its_element_eV": -0.74, "heat_of_solution_at_saturation_eV": 3.73, "change_of_volume_Å3_per_solute_atom": 23.7}, "structure": {"cell": {"a": 2.847, "c": 3.626}, "sites": [["Mn", "1a", 0, 0, 0], ["Pd", "1d", 0.5, 0.5, 0.5]], "relaxed_in": "r²SCAN", "starting_structure": "a calculated one from the Materials Project"}, "ground_state": {"method": "r²SCAN", "program": "dft", "energy_above_hull_meV_per_atom": 0, "magnetic_order": "antiferromagnetic"}, "notes_on_the_results": {"notes": ["Its heat of solution on Mn is 2.90 eV, counted from bcc Ba (space group Im-3m). That is for the growth of the host that favours the solute most, with a chemical potential, counted from the element at 0 K, of −0.74 eV for Mn, in equilibrium with solid Mn₇Pd₉ from the Materials Project. The heat would be 4.81 eV on Pd, in the growth that favours each. So those differences needn't be site preferences. The Ba prefers the site of Mn to that of Pd by 2.64 eV where the host is grown poorest in Mn, and the site of Mn to that of Pd by 1.17 eV where it is poorest in Pd. At saturation the heat on Mn is 3.73 eV, with chemical potentials, counted from the elements at 0 K, of −0.18 eV for Ba and −0.09 eV for Mn, in equilibrium with solid BaPd from the Materials Project. The higher the heat at saturation, the less dissolves.", "With the Ba on Mn, relaxing moves the nearest atoms: 8 Pd by 0.14 Å outwards; 4 Mn by 0.15 Å outwards. The Ba stays on the site, and as nearest neighbours has 8 Pd at 2.85 Å and 4 Mn at 3.00 Å. By the cell's stress and the host's bulk modulus, each atom of Ba would swell the crystal by 23.7 Å³, or 161% of a mean atom's volume. For the fixed cell's strain, 0.17 eV has been taken off its energy there. For a large misfit, larger cells changed the heats by up to 0.2 eV in our three tests, and may change them by more. The Ba itself has next to no moment. The cell has a net moment of 3.86 μB.", "On Pd the Ba would change the volume by +24.7 Å³, and has 8 Mn at 2.88 Å and 4 Pd at 2.93 Å.", "No site between the atoms was calculated. Each cell was relaxed again after the Ba had been pushed 0.3 Å off its place, so that no symmetry could hold it. That gained no more than 0.02 eV. A lower form may still have been missed. Zero-point motion and the entropy of vibrations are left out.", "The remaining notes are on the crystal's structure and ground state.", "The crystal's relaxation began in space group Pm-3m with 2 atoms in the primitive cell, and didn't keep that symmetry.", "Against the structure on which the magnetic orders were first compared, the lowest one's relaxation strains the crystal by up to 15.3%."]}, "run_times": {"this_property": ["Choice of a supercell: 4 s on 16 vCPUs (AMD EPYC).", "r²SCAN single point (4 atoms, 2,304 k-points, spin-polarised): 18 s on 4 vCPUs (AMD EPYC).", "r²SCAN single point, 2 runs (4 atoms, 2,304 k-points, spin-polarised): 16 to 17 s each on 4 vCPUs (AMD EPYC).", "r²SCAN single point, 2 runs (64 atoms, 144 k-points, spin-polarised): 2.5 to 3.7 min each on 16 vCPUs (AMD EPYC).", "r²SCAN relaxation in a fixed cell, 6 runs (64 atoms, 16 k-points, spin-polarised): from 41 s (4 steps) to 3.1 min (5 steps) on 16 vCPUs (AMD EPYC), summing to 10 min.", "Together these used 4.5 vCPU-hours.", "Its runs, timed or not, include those on the perfect crystal, but not any shared ones behind its elements' energies and its competing phases."]}}